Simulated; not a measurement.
{"material": "HfO2 with Al on 12.5% of the cation sites and F on 6.25% of the anion sites, stress-free", "series": ["Fluorite oxides with 4 Al on cation sites and 4 F on anion sites, in a cell of 32 formula units, stress-free: the host changes", "HfO2 with n Al on cation sites and n F on anion sites, in a cell of 32 formula units, stress-free: the number n changes", "HfO2 with 4 X on cation sites and 4 F on anion sites, in a cell of 32 formula units, stress-free: the element X changes"], "method": "Plane-wave PAW DFT in our DFT code, with static nuclei, in a neutral periodic cell of 32 formula units, Hf28Al4O60F4. Structures were searched with the learned potential PET-MAD, which also proposed the steps, and relaxed on r²SCAN+rVV10's forces at the k-point (¼, ¼, ¼). Values in r²SCAN, PBEsol and LDA are each relaxed again in that functional, on its own lattice, and HSE06's are single points on the r²SCAN+rVV10 structures. Energies, gaps and charges are taken on four k-points that include Γ, after a search for lower electronic states, which also tries spin in the main method, and in the others if the gap is narrow. A gap is between the last filled and the first empty level there, a defect's included. The smooth cutoff is centred at 570 eV, or 510 eV in HSE06. The cell's edges are free and its angles held, but for the monoclinic phase's own. The polar phase's long axis is a, its polar and spacer layers alternate along b, and its polar axis is c. Space groups are those of the pure oxides. Each phase was tested for a plateau by relaxing its atoms further, towards 0.001 eV/Å, and then its cell if they moved, and any fall of over 0.5 meV per formula unit was kept. The cations are in one fixed quasi-random arrangement. Coordinations are Hoppe's effective ones, with their weighted bond lengths. PET-MAD tried each compensating vacancy or guest anion on each site in turn, separately in each stress-free phase. The search for the tetragonal phase leans against forms in which Hf and Zr lose their eighth bond, and of two searches for a sevenfold phase, one that keeps it whole is preferred to one that half collapses. Two cells' levels are lined up by the mean electrostatic potential at their O atoms. There is no vibrational, surface or interface energy.", "known_errors": ["The checks against measurements give mean differences, for r²SCAN+rVV10 unless another method is named. Our marks were set beforehand. A value's is in brackets, and changes between compositions or stresses have to be within 50% of their size, with 80% going the right way.", "The polar phase's lattice constants, against measured ones of HfO2 with Ce, Y or Zr and of ZrO2: 0.6% off on 16 values (mark 1%). This met our marks.", "The HSE06 gap, against a film of Hf0.5Zr0.5O2: 6% too high on 1 value (mark 10%). This met our marks.", "The tetragonal phase's energy over the monoclinic's at 0 K, against the heats of that change in hot HfO2 and ZrO2: 28% too high on 2 values (mark 30%); the change is 98% off. This missed our marks.", "Whether the dopants with which one lab found a high remanent polarisation (Y, La, Sr, Ba, Nd, Sm and Er) favour polar over monoclinic HfO2, at 6.25%, more than those with a low one (Al, Ga, In, Mg, Co and Ni): 42 of 42 pairs go the right way. This met our marks. The order within either group wasn't tested.", "Which way HfO2's phases move with more Y, Sr, Ba, Mg or Ce, against experiment: 5 of 6 go the right way. This met our marks. The wrong one is Mg's.", "Other dopants weren't checked, nor the effects of vacancies or strain.", "VASP's r²SCAN+rVV10 differs by 6% on 23 energies (of 36 meV per formula unit on average).", "In undoped crystals, on 33 energies (of 47 meV per formula unit on average), the differences from the RPA are 6% for r²SCAN+rVV10, 33% for r²SCAN, 13% for PBEsol, 35% for LDA and 50% for HSE06.", "A doped cell's stress-free phases are searched twice, the second time harder. So a lower form may remain.", "Another quasi-random arrangement of the dopants changed 84 energies between phases by 24% on average, and 28 meV per formula unit at most."], "doubts": ["Some of these results are doubtful; see the notes after them."], "energy_over_the_polar_phase_meV_per_formula_unit": {"monoclinic (P2₁/c)": {"r²SCAN+rVV10": -57.0, "r²SCAN": -70.7, "PBEsol": -65.9, "LDA": -58.3, "HSE06": -79.9, "methods_agree_on_the_sign": "yes"}, "antipolar orthorhombic (Pbca)": {"r²SCAN+rVV10": -2.5, "r²SCAN": 2.7, "PBEsol": -2.0, "LDA": -5.9, "HSE06": 2.2, "methods_agree_on_the_sign": "no"}, "tetragonal (P4₂/nmc)": {"r²SCAN+rVV10": -17.7, "r²SCAN": -15.9, "PBEsol": -14.0, "LDA": -20.9, "HSE06": -18.4, "methods_agree_on_the_sign": "yes"}, "non-polar orthorhombic (Pbcn)": {"r²SCAN+rVV10": -8.3, "r²SCAN": -39.5, "PBEsol": -4.3, "HSE06": -56.5, "methods_agree_on_the_sign": "yes among these, but there is no value in LDA"}}, "lowest_of_these": {"r²SCAN+rVV10": "monoclinic", "r²SCAN": "monoclinic", "PBEsol": "monoclinic", "LDA": "monoclinic", "HSE06": "monoclinic"}, "r²SCAN+rVV10_over_the_polar_phase_in_two_other_quasi_random_arrangements_searched_once_meV_per_formula_unit": [{"monoclinic": -36.3, "antipolar": 11.6, "tetragonal": 0.1, "Pbcn": 13.3}, {"monoclinic": -39.0, "antipolar": 14.5, "tetragonal": 9.1, "Pbcn": 18.0}], "changes": {"from": "HfO2, stress-free", "the monoclinic (P2₁/c) phase's energy over the polar phase's, in meV per formula unit": {"r²SCAN+rVV10": -12.8, "r²SCAN": -9.0, "PBEsol": -5.1, "LDA": -8.7, "HSE06": -10.6, "methods_agree_on_the_sign": "yes"}, "the antipolar orthorhombic (Pbca) phase's energy over the polar phase's, in meV per formula unit": {"r²SCAN+rVV10": 17.3, "r²SCAN": 18.7, "PBEsol": 14.7, "LDA": 12.7, "HSE06": 15.6, "methods_agree_on_the_sign": "yes"}, "the tetragonal (P4₂/nmc) phase's energy over the polar phase's, in meV per formula unit": {"r²SCAN+rVV10": -99.0, "r²SCAN": -98.6, "PBEsol": -89.3, "LDA": -89.2, "HSE06": -95.6, "methods_agree_on_the_sign": "yes"}, "the non-polar orthorhombic (Pbcn) phase's energy over the polar phase's, in meV per formula unit": {"r²SCAN+rVV10": -74.2, "r²SCAN": -59.9, "PBEsol": -66.9, "HSE06": -52.4, "methods_agree_on_the_sign": "yes among these, but there is no value in LDA"}, "the polar phase's gap, in eV": {"r²SCAN+rVV10": -0.03, "r²SCAN": 0.04, "PBEsol": -0.02, "LDA": -0.08, "HSE06": -0.02, "methods_agree_on_the_sign": "no"}, "the polar phase's last filled and first empty levels, in eV": {"HSE06": [-0.02, -0.04]}}, "phases": {"polar orthorhombic (Pca2₁)": {"search": "PET-MAD relaxed 427 starts, of which 237 kept this phase, and r²SCAN+rVV10 refined 18.", "r²SCAN+rVV10": {"a_b_c_A": [5.25, 4.968, 5.034], "volume_per_cation_site_A3": 32.83, "by_element": {"Al": {"coordination": 5.5, "bond_A": 1.932, "bader_charge_e": 2.6}, "Hf": {"coordination": 6.5, "bond_A": 2.114, "bader_charge_e": 2.73}, "O": {"coordination": 3.2, "bond_A": 2.086, "bader_charge_e": -1.39}, "F": {"coordination": 2.1, "bond_A": 2.116, "bader_charge_e": -0.83}}, "mean_anion_shifts_from_fluorite_A": {"tetragonal_along_a": 0.388, "polar_along_c": 0.233, "antipolar_along_c": 0.288}, "rms_shift_from_the_pure_phase_A": 0.18}, "r²SCAN": {"a_b_c_A": [5.281, 4.98, 5.05]}, "PBEsol": {"a_b_c_A": [5.245, 4.971, 5.034]}, "LDA": {"a_b_c_A": [5.186, 4.93, 4.988]}, "gap_eV": {"r²SCAN+rVV10": 4.95, "r²SCAN": 5.02, "PBEsol": 4.36, "LDA": 4.29, "HSE06": 6.12}, "lowest_sites_found": [{"what": "F", "bonded_sites": ["Hf", "Hf", "Hf"], "nearest_dopant_A": 4.4}, {"what": "F", "bonded_sites": ["Al", "Hf", "Hf"], "nearest_dopant_A": 2.1}, {"what": "F", "bonded_sites": ["Al", "Hf", "Hf"], "nearest_dopant_A": 2.1}, {"what": "F", "bonded_sites": ["Al", "Hf", "Hf"], "nearest_dopant_A": 2.0}]}, "monoclinic (P2₁/c)": {"search": "PET-MAD relaxed 251 starts, of which 251 kept this phase, and r²SCAN+rVV10 refined 18.", "r²SCAN+rVV10": {"a_b_c_A": [5.312, 5.062, 5.088], "angles_deg": [90.0, 90.0, 98.0], "volume_per_cation_site_A3": 33.87, "by_element": {"Al": {"coordination": 5.1, "bond_A": 1.881, "bader_charge_e": 2.6}, "Hf": {"coordination": 6.5, "bond_A": 2.114, "bader_charge_e": 2.73}, "O": {"coordination": 3.2, "bond_A": 2.08, "bader_charge_e": -1.39}, "F": {"coordination": 2.1, "bond_A": 2.083, "bader_charge_e": -0.85}}}, "r²SCAN": {"a_b_c_A": [5.329, 5.075, 5.097], "angles_deg": [90.0, 90.0, 97.9]}, "PBEsol": {"a_b_c_A": [5.303, 5.061, 5.101], "angles_deg": [90.0, 90.0, 98.4]}, "LDA": {"a_b_c_A": [5.248, 5.016, 5.065], "angles_deg": [90.0, 90.0, 98.5]}, "gap_eV": {"r²SCAN+rVV10": 4.74, "r²SCAN": 4.77, "PBEsol": 4.11, "LDA": 4.05, "HSE06": 5.89}, "last_filled_and_first_empty_levels'_shifts_from_the_polar_phase_eV": {"HSE06": [0.02, -0.21]}, "lowest_sites_found": [{"what": "F", "bonded_sites": ["Al", "Hf", "Hf"], "nearest_dopant_A": 2.0}, {"what": "F", "bonded_sites": ["Al", "Hf", "Hf"], "nearest_dopant_A": 2.1}, {"what": "F", "bonded_sites": ["Al", "Al", "Hf", "Hf"], "nearest_dopant_A": 2.1}, {"what": "F", "bonded_sites": ["Al", "Hf", "Hf"], "nearest_dopant_A": 2.0}]}, "antipolar orthorhombic (Pbca)": {"search": "PET-MAD relaxed 251 starts, of which 251 kept this phase, and r²SCAN+rVV10 refined 18.", "r²SCAN+rVV10": {"a_b_c_A": [5.206, 4.982, 5.02], "volume_per_cation_site_A3": 32.55, "by_element": {"Al": {"coordination": 4.9, "bond_A": 1.901, "bader_charge_e": 2.59}, "Hf": {"coordination": 6.8, "bond_A": 2.127, "bader_charge_e": 2.73}, "O": {"coordination": 3.3, "bond_A": 2.091, "bader_charge_e": -1.4}, "F": {"coordination": 2.4, "bond_A": 2.186, "bader_charge_e": -0.81}}}, "r²SCAN": {"a_b_c_A": [5.219, 4.997, 5.035]}, "PBEsol": {"a_b_c_A": [5.206, 4.983, 5.021]}, "LDA": {"a_b_c_A": [5.162, 4.939, 4.975]}, "gap_eV": {"r²SCAN+rVV10": 4.71, "r²SCAN": 4.72, "PBEsol": 4.14, "LDA": 4.11, "HSE06": 5.88}, "last_filled_and_first_empty_levels'_shifts_from_the_polar_phase_eV": {"HSE06": [0.04, -0.2]}, "lowest_sites_found": [{"what": "F", "bonded_sites": ["Al", "Hf", "Hf"], "nearest_dopant_A": 2.1}, {"what": "F", "bonded_sites": ["Al", "Hf", "Hf", "Hf"], "nearest_dopant_A": 2.2}, {"what": "F", "bonded_sites": ["Al", "Hf", "Hf"], "nearest_dopant_A": 2.1}, {"what": "F", "bonded_sites": ["Al", "Hf", "Hf"], "nearest_dopant_A": 2.1}]}, "tetragonal (P4₂/nmc)": {"search": "PET-MAD relaxed 339 starts, of which 274 kept this phase, and r²SCAN+rVV10 refined 18.", "r²SCAN+rVV10": {"a_b_c_A": [5.191, 5.002, 5.037], "volume_per_cation_site_A3": 32.7, "by_element": {"Al": {"coordination": 4.8, "bond_A": 1.849, "bader_charge_e": 2.6}, "Hf": {"coordination": 6.4, "bond_A": 2.122, "bader_charge_e": 2.74}, "O": {"coordination": 3.1, "bond_A": 2.08, "bader_charge_e": -1.39}, "F": {"coordination": 1.7, "bond_A": 1.975, "bader_charge_e": -0.85}}, "rms_shift_from_the_pure_phase_A": 0.31, "share_of_Hf_and_Zr_with_eight_bonds_of_those_that_vacancies_allow": 0.64}, "r²SCAN": {"a_b_c_A": [5.219, 5.014, 5.053]}, "PBEsol": {"a_b_c_A": [5.19, 5.004, 5.036]}, "LDA": {"a_b_c_A": [5.119, 4.964, 4.996]}, "gap_eV": {"r²SCAN+rVV10": 4.93, "r²SCAN": 4.96, "PBEsol": 4.34, "LDA": 4.26, "HSE06": 6.1}, "last_filled_and_first_empty_levels'_shifts_from_the_polar_phase_eV": {"HSE06": [-0.06, -0.08]}, "lowest_sites_found": [{"what": "F", "bonded_sites": ["Al", "Al", "Hf", "Hf"], "nearest_dopant_A": 2.1}, {"what": "F", "bonded_sites": ["Al", "Al", "Hf", "Hf"], "nearest_dopant_A": 2.1}, {"what": "F", "bonded_sites": ["Al", "Al", "Hf", "Hf"], "nearest_dopant_A": 2.1}, {"what": "F", "bonded_sites": ["Hf", "Hf", "Hf", "Hf"], "nearest_dopant_A": 4.0}]}, "non-polar orthorhombic (Pbcn)": {"search": "PET-MAD relaxed 251 starts, of which 251 kept this phase, and r²SCAN+rVV10 refined 18.", "r²SCAN+rVV10": {"a_b_c_A": [5.617, 4.861, 5.147], "volume_per_cation_site_A3": 35.13, "by_element": {"Al": {"coordination": 5.6, "bond_A": 1.906, "bader_charge_e": 2.61}, "Hf": {"coordination": 5.7, "bond_A": 2.073, "bader_charge_e": 2.74}, "O": {"coordination": 2.9, "bond_A": 2.046, "bader_charge_e": -1.39}, "F": {"coordination": 2.0, "bond_A": 2.066, "bader_charge_e": -0.87}}}, "r²SCAN": {"a_b_c_A": [5.662, 4.857, 5.172]}, "PBEsol": {"a_b_c_A": [5.625, 4.865, 5.147]}, "gap_eV": {"r²SCAN+rVV10": 5.27, "r²SCAN": 5.21, "PBEsol": 4.65, "HSE06": 6.43}, "last_filled_and_first_empty_levels'_shifts_from_the_polar_phase_eV": {"HSE06": [-0.26, 0.05]}, "lowest_sites_found": [{"what": "F", "bonded_sites": ["Al", "Hf", "Hf"], "nearest_dopant_A": 2.1}, {"what": "F", "bonded_sites": ["Al", "Hf", "Hf"], "nearest_dopant_A": 2.0}, {"what": "F", "bonded_sites": ["Al", "Al", "Hf"], "nearest_dopant_A": 2.0}, {"what": "F", "bonded_sites": ["Al", "Hf", "Hf"], "nearest_dopant_A": 2.0}]}}, "r²SCAN+rVV10_structure_of_the_polar_phase": {"cell_A": [[10.5, 0.0, 0.0], [0.0, 9.937, 0.0], [0.0, 0.0, 10.069]], "fractional_positions": {"Al": "0.0318 0.9998 0.0139; 0.2105 0.4994 0.2591; 0.5383 0.4940 0.5110; 0.4997 0.6904 0.7253", "Hf": "0.0076 0.0142 0.5006; 0.9841 0.2368 0.2430; 0.9821 0.2411 0.7526; 0.0187 0.5121 0.0031; 0.0101 0.5054 0.5005; 0.9858 0.7435 0.2493; 0.9841 0.7511 0.7540; 0.2390 0.0162 0.2407; 0.2236 0.0169 0.7603; 0.2665 0.2581 0.0108; 0.2643 0.2508 0.5018; 0.2329 0.5106 0.7461; 0.2634 0.7375 0.9984; 0.2729 0.7141 0.4829; 0.5131 0.0218 0.0100; 0.5058 0.0095 0.4911; 0.4806 0.2681 0.2622; 0.4797 0.2426 0.7499; 0.5230 0.5165 0.9873; 0.4817 0.7341 0.2450; 0.7312 0.0080 0.2470; 0.7339 0.0107 0.7593; 0.7676 0.2448 0.0013; 0.7618 0.2394 0.4979; 0.7313 0.5108 0.2492; 0.7420 0.5091 0.7489; 0.7707 0.7522 0.9986; 0.7622 0.7404 0.4987", "O": "0.1387 0.1421 0.1203; 0.1140 0.1362 0.3731; 0.1317 0.1498 0.6255; 0.0977 0.1316 0.8787; 0.0697 0.4069 0.1792; 0.1787 0.4109 0.4251; 0.0648 0.4115 0.6787; 0.1839 0.4149 0.9230; 0.1461 0.6358 0.1280; 0.1052 0.6402 0.3749; 0.1408 0.6450 0.6220; 0.1150 0.6480 0.8739; 0.0712 0.9092 0.1772; 0.0674 0.9116 0.6710; 0.1801 0.9084 0.9303; 0.3884 0.1253 0.1348; 0.3608 0.1113 0.3801; 0.3819 0.0968 0.6311; 0.3565 0.1133 0.8846; 0.3128 0.3627 0.1851; 0.4341 0.3561 0.4399; 0.3137 0.3394 0.6807; 0.4312 0.3502 0.9248; 0.4038 0.6291 0.0927; 0.3370 0.6091 0.3301; 0.4018 0.6027 0.5947; 0.3723 0.6246 0.8438; 0.3206 0.8535 0.1650; 0.4198 0.8409 0.4220; 0.6387 0.1454 0.1244; 0.6085 0.1443 0.3740; 0.6283 0.1229 0.6256; 0.6057 0.1476 0.8768; 0.5697 0.4138 0.1670; 0.6762 0.4044 0.4250; 0.5696 0.4039 0.6756; 0.6893 0.4141 0.9249; 0.6434 0.6481 0.1194; 0.6009 0.6319 0.3743; 0.6381 0.6291 0.6160; 0.6139 0.6513 0.8587; 0.5645 0.9107 0.1791; 0.6738 0.9064 0.4299; 0.6731 0.9135 0.9305; 0.8964 0.1013 0.1091; 0.8607 0.1048 0.3696; 0.8817 0.1045 0.6211; 0.8474 0.1257 0.8610; 0.8185 0.3396 0.1807; 0.9299 0.3360 0.4271; 0.8167 0.3418 0.6706; 0.9348 0.3477 0.9279; 0.8892 0.6088 0.1258; 0.8588 0.6060 0.3764; 0.8886 0.6124 0.6269; 0.8671 0.6156 0.8766; 0.8168 0.8413 0.1815; 0.9324 0.8433 0.4292; 0.8076 0.8412 0.6804; 0.9335 0.8636 0.9293", "F": "0.1825 0.9005 0.4246; 0.3049 0.8427 0.6713; 0.4273 0.8575 0.9228; 0.5414 0.8644 0.6783"}}, "notes_on_the_results": {"doubts": ["Of two searches for the stress-free polar phase, before any neutral vacancy was added, the less distorted cell was kept, which lay 10% of the way to another phase or variant. The other, at 33%, was 12 meV per formula unit lower in r²SCAN+rVV10.", "The cell that is listed as tetragonal is so only on average. It has distorted with the cell's own period, and only 64% of the Hf and Zr that could have eight bonds keep them. An undistorted tetragonal phase would lie higher.", "In LDA, the Pbcn phase relaxed to a structure nearer to the polar phase. It ended 0.24 Å rms from the pure polar phase, with 0 atoms over 0.7 Å from its sites, and 26% of the way to the Pbcn phase."]}, "run_times": ["one phase's search with PET-MAD, and its r²SCAN+rVV10 relaxations in our DFT code, 20 runs (96 atoms): 821 to 7,195 s each on 8 vCPUs (AMD EPYC, Intel Xeon).", "tighter r²SCAN+rVV10 relaxations of the phases in our DFT code, 15 runs (96 atoms): 62 to 189 s each on 8 vCPUs (AMD EPYC, Intel Xeon).", "r²SCAN+rVV10 single points in our DFT code, with a search for lower electronic states and Bader charges (96 atoms): 1,831 s on 8 vCPUs (AMD EPYC).", "the phases, bands and saddle relaxed again in r²SCAN, in our DFT code, with steps from PET-MAD (96 atoms): 1,495 s on 8 vCPUs (Intel Xeon).", "tighter r²SCAN relaxations of the phases in our DFT code (96 atoms): 623 s on 8 vCPUs (Intel Xeon).", "r²SCAN single points in our DFT code, with a search for lower electronic states (96 atoms): 613 s on 8 vCPUs (AMD EPYC).", "the phases, bands and saddle relaxed again in PBEsol, in our DFT code, with steps from PET-MAD (96 atoms): 4,295 s on 8 vCPUs (Intel Xeon).", "tighter PBEsol relaxations of the phases in our DFT code (96 atoms): 377 s on 8 vCPUs (Intel Xeon).", "PBEsol single points in our DFT code, with a search for lower electronic states (96 atoms): 261 s on 8 vCPUs (Intel Xeon).", "the phases, bands and saddle relaxed again in LDA, in our DFT code, with steps from PET-MAD (96 atoms): 1,970 s on 8 vCPUs (Intel Xeon).", "tighter LDA relaxations of the phases in our DFT code (96 atoms): 213 s on 8 vCPUs (AMD EPYC).", "LDA single points in our DFT code, with a search for lower electronic states (96 atoms): 228 s on 8 vCPUs (Intel Xeon).", "HSE06 single points in our DFT code, with a search for lower electronic states (96 atoms): 4,750 s on 16 vCPUs (Intel Xeon).", "r²SCAN+rVV10 single points in our DFT code, with a search for lower electronic states, 2 runs (96 atoms): 233 to 371 s each on 8 vCPUs (AMD EPYC, Intel Xeon).", "HSE06 single points in our DFT code, with a search for lower electronic states (96 atoms): 14 s on one H100."]}